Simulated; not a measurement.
{"formula": "C9H16N2O4S", "space_group": "P2_1", "property": "effective masses", "method": {"name": "r²SCAN+rVV10 without spin–orbit coupling or phonons, as the bare bands' conductivity masses, averaged over each edge's carriers at 300 K", "program": "The DFT code and BoltzTraP2 26.3.1"}, "notes": ["A carrier's mass is the harmonic mean over directions.", "The distance to the next band is the least at one k-point, among the states within 0.1 eV of the edge.", "A density-of-states mass gives the effective density of states at 300 K, and can lie under the conductivity mass where a band isn't parabolic.", "Values are capped at 50 mₑ. A heavier mass is only rough, and the interpolation's noise can make it far too light.", "Coordinates of k are in the reciprocal axes of the conventional cell.", "The remaining notes are on the crystal's structure and ground state.", "In a crystal of molecules, the gap in r²SCAN+rVV10 was typically 35 to 45% narrower than by G₀W₀ in our tests."], "values": {"electron_mass_mₑ": 8.4, "electron_masses_by_direction_mₑ": {"along b": 3.8, "along a": 11, "along c": "over 50"}, "electron_density_of_states_mass_mₑ": 7.0, "effective_density_of_conduction_states_at_300_K_per_cm3": 4.6e+20, "conduction_bottom_at": "zone-boundary point k = (0, 0, 0.5)", "distance_to_the_next_conduction_band_eV": 0.0, "hole_mass_mₑ": 9.0, "hole_masses_by_direction_mₑ": {"along a": 4.1, "along b": 11, "normal to the ab plane": "over 50"}, "hole_density_of_states_mass_mₑ": 12, "effective_density_of_valence_states_at_300_K_per_cm3": 1e+21, "valence_top_at": "near k = (0.33, 0, 0.4)", "distance_to_the_next_valence_band_eV": 0.0}, "structure": {"cell": {"a": 5.327, "b": 9.46, "c": 10.517, "beta": 91.77}, "sites": [["C", "2a", 0.0003, 0, 0.2596], ["C", "2a", 0.1923, 0.9409, 0.5362], ["C", "2a", 0.2582, 0.1923, 0.8679], ["C", "2a", 0.2684, 0.9569, 0.2964], ["C", "2a", 0.3013, 0.0675, 0.7799], ["C", "2a", 0.3319, 0.1653, 0.443], ["C", "2a", 0.3528, 0.16, 0.0036], ["C", "2a", 0.3468, 0.0041, 0.4303], ["C", "2a", 0.3599, 0.6587, 0.9866], ["H", "2a", 0.0342, 0.612, 0.7215], ["H", "2a", 0.0096, 0.8998, 0.5041], ["H", "2a", 0.0412, 0.4824, 0.8413], ["H", "2a", 0.0567, 0.2128, 0.8712], ["H", "2a", 0.0516, 0.2642, 0.0837], ["H", "2a", 0.1351, 0.4389, 0.6873], ["H", "2a", 0.2333, 0.9687, 0.8208], ["H", "2a", 0.2797, 0.0572, 0.0316], ["H", "2a", 0.2896, 0.8423, 0.2895], ["H", "2a", 0.3029, 0.3698, 0.0646], ["H", "2a", 0.3129, 0.2515, 0.1828], ["H", "2a", 0.2931, 0.8613, 0.5927], ["H", "2a", 0.3506, 0.2872, 0.8329], ["H", "2a", 0.402, 0.004, 0.2316], ["H", "2a", 0.4555, 0.4771, 0.5505], ["H", "2a", 0.4972, 0.0544, 0.7544], ["O", "2a", 0.1364, 0.6064, 0.341], ["O", "2a", 0.2561, 0.7676, 0.9402], ["O", "2a", 0.252, 0.5517, 0.0286], ["O", "2a", 0.3956, 0.245, 0.357], ["N", "2a", 0.2487, 0.2137, 0.5564], ["N", "2a", 0.2503, 0.2681, 0.0902], ["S", "2a", 0.1281, 0.0892, 0.6344]], "relaxed_in": "r²SCAN+rVV10", "starting_structure": "a measured one from the Crystallography Open Database"}, "ground_state": {"method": "r²SCAN+rVV10", "program": "dft", "energy_above_hull_meV_per_atom": 172, "magnetic_order": "none"}, "notes_on_the_results": {"notes": ["Electrons, whose edge lies at the zone-boundary point k = (0, 0, 0.5): 3.82 mₑ along b, 10.9 along a and 220 along c, with a harmonic mean of 8.38. Their density-of-states mass, with all bands and valleys, is 7.00 mₑ. At the edge's own wavevector, the next band lies 0.21 eV higher. Among the states within 0.1 eV of the edge, that vertical distance falls to zero.", "Holes, whose edge lies at a point near k = (0.33, 0, 0.4): 4.12 mₑ along a, 11.3 along b and 280 normal to the ab plane, with a harmonic mean of 8.97. Their density-of-states mass, with all bands and valleys, is 11.8 mₑ. At the edge's own wavevector, the next band lies 0.13 eV lower. Among the states within 0.1 eV of the edge, that vertical distance falls to zero."], "on_the_method": {"known_error": "We have no test on crystals of molecules or on bands as narrow as its electrons' and holes', whose masses depend strongly on the functional, and whose real carriers often hop as small polarons."}}, "run_times": {"this_property": ["r²SCAN+rVV10 single point with band energies, 6 runs (64 atoms, 20 k-points): from 10 s (bands at 2 k-points) to 2.1 min (bands at 320 k-points) on 16 vCPUs (AMD EPYC), summing to 6.5 min.", "BoltzTraP2, band interpolation and Boltzmann transport (64 atoms, 7 bands, 406 irreducible k-points): 4 s on 4 vCPUs (AMD EPYC).", "Together these used 1.7 vCPU-hours."]}}